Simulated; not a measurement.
{"formula": "SrCaPd5Ge2", "space_group": "P4/mmm", "property": "optical response and colour of a metal", "method": {"name": "r²SCAN", "program": "dft", "known_error": "In our tests on 21 metals, its reflectance near 633 nm missed the measured one by 4 percentage points in the median, but by 19 to 28 in copper, TiN and AuAl₂, and in an earlier test by 38 in VN."}, "notes": ["The spectrum is that of independent particles, without local fields or spin–orbit coupling. The free electrons' damping isn't calculated, but taken as 0.1 eV. The transitions between bands are smeared by 0.1 eV, and their lifetimes, which would smooth peaks and dips, are left out.", "A reflectance is a flat surface's at normal incidence, and the colour is that of its mirror reflection in daylight. They and ε are means over polarisations. The film is free-standing and has that mean ε, and the sunlight is AM1.5G. The sphere is far smaller than the wavelength, and a value for a range is a mean over photon energy.", "The lowest plasmon is taken as the first energy at which ε₁ rises through zero with an ε₂ under 2, or under 5 if that zero is sharp. The strongest peak of energy loss can lie far higher. Over 8 eV ε₁ often grazes zero, so the plasmon can be many eV wide, and another zero could have counted. Its energy hasn't been tested against measurement."], "structure": {"cell": {"a": 4.309, "c": 9.089}, "sites": [["Sr", "1a", 0, 0, 0], ["Ca", "1b", 0, 0, 0.5], ["Pd", "1c", 0.5, 0.5, 0], ["Pd", "4i", 0, 0.5, 0.2341], ["Ge", "2h", 0.5, 0.5, 0.3603]], "relaxed_in": "r²SCAN", "starting_structure": "a calculated one from the Alexandria database"}, "values": {"unscreened_plasma_energy_of_free_electrons_eV": 4.38, "polarisation_of_plasmon_and_onset": "none, as they are those of the mean ε", "lowest_plasmon_eV": 11.0, "interband_onset_eV": null, "reflectance_percent": {"450 nm": 54, "550 nm": 55, "633 nm": 56, "650 nm": 56}, "permittivity_at_633_nm": {"ε1": -4.4, "ε2": 16}, "interband_ε2": {"0.5 eV": 56, "0.75 eV": 41, "1 eV": 28, "1.25 eV": 25, "1.5 eV": 16, "2 eV": 15, "3 eV": 7.3, "5 eV": 5.6}, "plasmonic_quality_−ε1/ε2_at_633_nm": 0.28, "colour_CIELAB": {"L*": 79, "a*": 0, "b*": 1, "C*": 1}, "sunlight_absorbed_by_an_opaque_piece_percent": 39, "daylight_through_a_10_nm_film_percent": 30, "width_of_hyperbolic_range_eV": 0.0, "absorption_of_a_small_sphere_in_water_um2_per_um3": {"400 to 700 nm": 24, "700 to 1350 nm": 6.6}, "mean_interband_ε2_from_800_to_2500_nm": 31}, "ground_state": {"method": "r²SCAN", "program": "dft", "energy_above_hull_meV_per_atom": 90, "magnetic_order": "none"}, "notes_on_the_results": {"notes": ["The mean ε₁ first rises through zero at 4.26 eV, but with an ε₂ of 5.0 that is too damped to count as a plasmon. With such a loss a zero counts only if its width is under a fifth of its energy, and this one's width is 3.50 eV. The lowest zero that is sharp, or has little loss, is the plasmon at 11.00 eV.", "The mean ε₂ of the transitions between bands is already over 1 at 0.3 eV, the lowest energy that is looked at, so no onset is given. A clear window, in which it stays under 1 just above the plasmon, is looked for only where the plasmon lies under 5 eV.", "At 633 nm, depending on the polarisation, it reflects 58% across c and 52% along c, a contrast of 6 points.", "Between 0.5 and 5 eV, a small sphere of it in water absorbs with its most prominent peak at 4.02 eV, where its cross-section for each volume is 67 μm² per μm³ and ε is −1.3 + 5.1i for the polarisation that absorbs most. The sphere's plasmon needs ε₁ near −3.5 and a small ε₂.", "From 6.73 eV to 7.68 eV, ε₁ is negative for one polarisation and positive for another, and that is the widest of several such stretches. But to count as hyperbolic it has to be larger in size than ε₂ in both, and no such range is 0.05 eV wide. Within that stretch it comes nearest at 7.53 eV, where ε is 0.55 + 3.5i across c and −0.57 + 3.6i along c."]}, "run_times": {"this_property": ["r²SCAN single point with independent-particle optics (9 atoms, 384 k-points, 192-point k-mesh for the optics, 156 bands, k·p interpolation between the k-points): 80 s on 4 vCPUs (AMD EPYC)."]}}